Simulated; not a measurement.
{"formula": "AuTeBr7", "space_group": "P-1", "property": "electric field gradients and quadrupole couplings", "method": {"name": "r²SCAN+rVV10", "program": "dft", "known_error": "These runs use's own PAW data, which differ from the ground state's."}, "notes": ["The gradients are for atoms at rest. Vzz is the tensor's principal value of largest size. A coupling is the size of eQVzz/h, for the isotope's tabulated quadrupole moment Q (Stone, IAEA, INDC(NDS)-0833, 2021). A site's number counts its element's sites in the structure's order.", "Spin–orbit coupling is left out, which can move the gradients at and beside Au and Te. In our tests it moved some heavy elements' by next to nothing, and Bi's in Bi₂Se₃ by over half."], "caution": "The crystal's structure or ground state is in some doubt; see the notes after the results.", "structure": {"cell": {"a": 7.891, "b": 9.153, "c": 8.917, "alpha": 80.7, "beta": 81.21, "gamma": 74.49}, "sites": [["Au", "2i", 0.114, 0.2995, 0.4306], ["Te", "2i", 0.2425, 0.7483, 0.1995], ["Br", "2i", 0.1415, 0.1232, 0.6687], ["Br", "2i", 0.0906, 0.468, 0.1867], ["Br", "2i", 0.1694, 0.8055, 0.9255], ["Br", "2i", 0.2102, 0.6654, 0.5447], ["Br", "2i", 0.3051, 0.0007, 0.2133], ["Br", "2i", 0.4338, 0.2601, 0.3976], ["Br", "2i", 0.4351, 0.3807, 0.8558]], "relaxed_in": "r²SCAN+rVV10", "starting_structure": "a guess, made by putting other elements into another crystal's structure, and relaxing or resizing it with learned potentials"}, "values": {"sites": {"Au": {"Vzz_1e21_V_per_m2": 4.31, "asymmetry": 0.67, "Vzz_axis": "at 86° to its shortest bond (to Br)", "isotope": "197Au", "quadrupole_coupling_size_MHz": 57.0, "highest_NQR_line_MHz": 30.6}, "Te": {"Vzz_1e21_V_per_m2": -15.8, "asymmetry": 0.21}, "Br1": {"Vzz_1e21_V_per_m2": 52.6, "asymmetry": 0.49, "isotope": "79Br", "quadrupole_coupling_size_MHz": 393, "highest_NQR_line_MHz": 204}, "Br2": {"Vzz_1e21_V_per_m2": 52.5, "asymmetry": 0.47, "isotope": "79Br", "quadrupole_coupling_size_MHz": 392, "highest_NQR_line_MHz": 203}, "Br3": {"Vzz_1e21_V_per_m2": 56.8, "asymmetry": 0.06, "isotope": "79Br", "quadrupole_coupling_size_MHz": 424, "highest_NQR_line_MHz": 212}, "Br4": {"Vzz_1e21_V_per_m2": 46.4, "asymmetry": 0.54, "isotope": "79Br", "quadrupole_coupling_size_MHz": 346, "highest_NQR_line_MHz": 181}, "Br5": {"Vzz_1e21_V_per_m2": 63.2, "asymmetry": 0.02, "isotope": "79Br", "quadrupole_coupling_size_MHz": 472, "highest_NQR_line_MHz": 236}, "Br6": {"Vzz_1e21_V_per_m2": 69.1, "asymmetry": 0.17, "isotope": "79Br", "quadrupole_coupling_size_MHz": 516, "highest_NQR_line_MHz": 259}, "Br7": {"Vzz_1e21_V_per_m2": 60.1, "asymmetry": 0.05, "isotope": "79Br", "quadrupole_coupling_size_MHz": 449, "highest_NQR_line_MHz": 224}}}, "ground_state": {"method": "r²SCAN+rVV10", "program": "dft", "energy_above_hull_meV_per_atom": 12, "magnetic_order": "none"}, "notes_on_the_results": {"notes": ["By Löwdin's projections in the DFT code, Au's d orbitals hold 9.37 electrons, and dxy + dx²−y² − (dxz + dyz)/2 − dz² is −0.48, with z along the axis of Vzz. These counts move charge from anions to cations, so they compare only between sites with like neighbours, and to about 0.03 electron. A positive imbalance makes Vzz more positive, but uneven p orbitals, which aren't counted, often outweigh it.", "The gradient at Au is less sure than the known error says. Those of linear gold(I) were 11 to 38% too small, and those of square-planar gold(III) up to 1.9 mm/s off, most of all where the measured one is near zero.", "The remaining notes are on the crystal's structure and ground state.", "The crystal's relaxation moved far from the starting structure.", "In our tests on crystals of molecules, so narrow a gap in r²SCAN+rVV10 was typically 25 to 40% narrower than HSE06's."]}, "run_times": {"this_property": ["r²SCAN+rVV10 single point with electric field gradients (18 atoms, 72 k-points): 1.9 min on 4 vCPUs (Intel Xeon).", "r²SCAN+rVV10 single point (18 atoms, 72 k-points): 29 s on 16 vCPUs (Intel Xeon).", "Together these used 15 vCPU-minutes."]}}